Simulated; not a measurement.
{"formula": "Fe4Co5", "space_group": "I4/mmm", "property": "magnetic ground state among collinear orders", "method": {"name": "r²SCAN", "program": "dft", "known_error": "On metals of V to Ni other than oxides and halides in our tests, it told rightly whether a magnet has a net moment or is an antiferromagnet in 82 of 96, made strong magnets' net moments 14% too large on average, and gave moments to 13 of 22 that have no magnetic order. Its competing phases and elements may have used one too. Put on one zero, their energies agreed within 0.13 meV per atom in nine of ten, but about one magnetic run in fifty ended in another state."}, "notes": ["The moments are spins alone, and a site's is that within a sphere whose radius is about 0.4 of its atom's shortest bond.", "A label such as Co1 counts that element's sites, in the structure's order.", "Moments that are too large can reverse the polarisation's sign, as they do in iron.", "r²SCAN puts the magnetic metals Cr, Fe and Co too low in energy beside many of their compounds, so one that has been made can seem unstable, most of all where that element is among its competing phases.", "In our tests r²SCAN made most magnetic metals' net moments too large, a few by over half. A weak moment can be several times too large, and even a large one may not be real."], "caution": "Some of these results are doubtful; see the notes after them.", "structure": {"cell": {"a": 8.501, "c": 2.83}, "sites": [["Fe", "8h", 0.335, 0.335, 0], ["Co", "2a", 0, 0, 0], ["Co", "8i", 0.3333, 0, 0]], "relaxed_in": "r²SCAN", "starting_structure": "a calculated one from the Alexandria database"}, "values": {"magnetic_order": "ferromagnetic", "kind_of_order_is_decided_in_this_method": true, "net_moment_μB_per_formula_unit": 20.69, "magnetisation_T": 2.36, "site_moments_μB": {"Fe": 2.96, "Co1": 1.95, "Co2": 2.0}, "spin_polarisation_at_fermi_level_percent": -58, "list_of_orders": [{"order": "parallel spins", "energy_meV_per_magnetic_atom": 0}, {"order": "spins opposed in none of the Co1–Fe pairs at 2.44 Å, none of the Co2–Fe pairs at 2.45 Å and all of the Co2–Co2 pairs at 2.45 Å", "energy_meV_per_magnetic_atom": 235}, {"order": "spins opposed in half of the Co1–Fe pairs at 2.44 Å, 1/4 of the Co2–Fe pairs at 2.45 Å and half of the Co2–Co2 pairs at 2.45 Å", "energy_meV_per_magnetic_atom": 355}, {"order": "spins opposed in all of the Co1–Fe pairs at 2.44 Å, none of the Co2–Fe pairs at 2.45 Å and all of the Co2–Co2 pairs at 2.45 Å", "energy_meV_per_magnetic_atom": 400}]}, "ground_state": {"method": "r²SCAN", "program": "dft", "energy_above_hull_meV_per_atom": 51}, "notes_on_the_results": {"notes": ["By their coarse meshes of k-points, the list's energies can be several meV off.", "The polarisation is averaged over about 0.1 eV, and is negative since it favours the minority spin.", "This is the lowest state found from 12 collinear starts. The list's distances and energies, per Fe or Co atom, are from rougher runs with fewer k-points, on the structure relaxed from parallel spins. With the two compared states relaxed and with the full k-points, the best other state lies 225 meV per Fe or Co atom higher. The list leaves out further states, from +379 up."]}}